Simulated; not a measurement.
{"formula": "Lu2MnS4", "space_group": "Fd-3m", "property": "magnetocrystalline anisotropy and orbital moments", "method": {"name": "r²SCAN with spin–orbit coupling, in the projected form, by second variation", "program": "dft", "known_error": "On insulators with first-row d³ or high-spin d⁵ ions in our tests, it missed the measured anisotropy by up to 0.35 meV per magnetic atom. On eight of those in the DFT code, second variation missed by up to 0.13 meV, which was half of that crystal's measured value, and gave the wrong sign for one with a tiny anisotropy. r²SCAN has no unique form for spins that can tilt. On 60 random magnets with small cells, in the DFT code but with older PAW data and coarser k-meshes, the spin–orbit part in its multicollinear form, which we trust less, differed from the projected form's by a median of 21%, and had the other sign for 6. In the projected form, second variation came within 10% of self-consistent runs for 56 of the 58 of those that had both."}, "notes": ["These values belong to the calculated collinear order, which may well not be the real one, and another order would have others.", "In the calculated order, spins are opposed in half of the Mn–Mn pairs at 4.72 Å. The real crystal's pattern can be another.", "The anisotropy is for 0 K, and includes the dipolar energy. We haven't tested the orbital moments against measurements.", "The remaining notes are on the crystal's structure and ground state.", "r²SCAN can choose the wrong magnetic order, or give one to a crystal that really has none."], "caution": "The crystal's structure or ground state is in some doubt; see the notes after the results.", "structure": {"origin_choice": 2, "cell": {"a": 10.899}, "sites": [["Lu", "16c", 0, 0, 0], ["Mn", "8b", 0.375, 0.375, 0.375], ["S", "32e", 0.2453, 0.2453, 0.2453]], "relaxed_in": "r²SCAN", "starting_structure": "a measured one from the Crystallography Open Database"}, "values": {"anisotropy_constant_MJ_per_m3": 0.033, "anisotropy_energy_meV_per_magnetic_atom": 0.033, "easy_axis": "[110]", "hard_axis": "c", "direction_is_clear_of_the_known_error": false, "orbital_moments_μB": {"spins along [110]": {"Mn": 0.004}, "spins along [1 −1 0]": {"Mn": 0.004}}}, "ground_state": {"method": "r²SCAN", "program": "dft", "energy_above_hull_meV_per_atom": 0, "magnetic_order": "antiferromagnetic"}, "notes_on_the_results": {"notes": ["Spin–orbit coupling is added to the collinear state by second variation. In r²SCAN the spin moments within atomic spheres are Mn ±4.28 μB. Without spin–orbit coupling, and on a rough k-mesh, the gap is about 2.0 eV.", "The easiest direction comes out as [110]. Spins along [1 −1 0] cost 0.0329 meV per magnetic atom more, and along c, the hardest, 0.0438. The barrier between the first two is K = 0.0326 MJ/m³, to within about 0.0004 from the k-points and their smearing. K is less than semilocal functionals usually miss by in an insulator, so which direction is easier isn't settled. The order has less symmetry than the crystal, and this is for the domain whose spins are reversed by the shortest step along [011] and kept by that along [110].", "In meV per magnetic atom, the energy along [1 −1 0] less that along [110] is made of −0.0066 from spin–orbit coupling in second variation and +0.0396 from the dipolar fields between the atoms (without a sample's shape). Half the change in each element's spin–orbit energy is Lu −0.0056, Mn +0.0001, S −0.0007. That splits what two elements cause together equally between them, and would add up to the first part if second order were exact.", "Orbital moments are means over a site's atoms, projected on orthogonalised (Löwdin) atomic orbitals, in second variation, and positive where parallel to the atom's spin.", "The dipolar part is summed over the spin density of the run without spin–orbit coupling. It leaves out each atom's field on itself, taking an atom to be all the points that lie nearest to it.", "In its projected form, r²SCAN sees the spin density only along the direction that is being tested, so a tilt of the spins away from that direction has no exchange field.", "The finest k-mesh has 216 points, with a smearing of 0.05 eV. The directions are compared by their free energies at that smearing. The PAW data and the cutoff, of 528 eV, are the defaults of the DFT code.", "The remaining notes are on the crystal's structure and ground state.", "Without a U, the gap in r²SCAN of a compound with moments on an open d shell can be several times too narrow."]}, "run_times": {"this_property": ["r²SCAN single point (28 atoms, 3×3×3 k-mesh, spin-polarised): 22 s on 8 vCPUs (Intel Xeon).", "NumPy and SciPy, dipolar sum over the spin density: 21 s on 8 vCPUs (Intel Xeon).", "r²SCAN single point with force-theorem magnetic anisotropy, continued from the converged state (28 atoms, 3×3×3 k-mesh, 6×6×6 k-mesh for the non-self-consistent bands, spin-polarised): 5.5 min on 8 vCPUs (Intel Xeon).", "Together these used 50 vCPU-minutes."]}}